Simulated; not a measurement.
{"material": "Mo₀.₇₅W₀.₂₅Te₂ on GaS", "family": "stacked monolayers of unlike semiconductors", "design": {"first": "GaS", "second": "Mo0.75W0.25Te2"}, "what": "The band offsets of one monolayer on another. The barrier for an electron is the second sheet's conduction edge less the first's, and for a hole the first's valence edge less the second's. Where a sheet's two faces are of different elements, the one named last faces the other sheet. A polar sheet's free structure may be given either way up. No sheet's stability was tested. Structures are Cartesian, in Å.", "method": "Each free sheet is relaxed in r²SCAN+rVV10 within its structure type, after a rough relaxation in PBEsol. Its band edges against the vacuum are HSE06's, with r²SCAN's shift by spin–orbit coupling. A slightly strained common cell, relaxed in r²SCAN+rVV10, adds the dipole that joining makes. It stands for a twisted or incommensurate stack, on which the spacing and binding depend. The sheets' mixing of states and screening of each other are left out, as are excitons, and an alloy is one ordered cell. All is in VASP, without spin polarisation.", "check_against_measurements": {"summary": "No barrier for electrons was scored against a measurement in this family. Five between dichalcogenides of Mo, W or Pt were missed by 0.07 eV on average (Baranowski 2017, Li 2021, Catanzaro 2023, Zhao 2024, Zhang 2025). The one that was found for another sheet, from MoS₂ into BN, is converted from two measurements for holes that disagree (Xing 2020, Huberich 2026), and the calculation is 1.3 eV under their mean. The barrier for holes failed its check, mostly through doubtful measurements that it missed by up to 2.8 eV, as from WSe₂ into SnS₂ (Zribi 2019). It was 0.4 to 0.5 eV too small into BN from three dichalcogenides (Ulstrup 2019, Sushko 2020, Magorrian 2022), and 0.4 too large from MoSe₂ into PbI₂ (Xiao 2020). From WS₂ into GaS it is 0.97 eV, against 0.58 for stoichiometric GaS and 0.92 for a sulphur-poor film (Lu 2021). The least change below is a guess from those misses. No binding energy was checked.", "properties": {"barrier for electrons": {"bar": "unchecked", "least_change_taken_as_resolved": "0.6 eV"}}, "failed": {"barrier for holes": "an error in a change of 1.12 eV, against a bar of 0.35 and 1.07 for predicting no change, mostly through three doubtful measurements among nine"}}, "warnings": ["The telluride alloy is in its prismatic form. Grown crystals with over about 8% of W are distorted semimetals instead (Rhodes et al., arXiv:1610.02480)."], "caution": "Some of these results are doubtful; see the notes after them.", "first": {"name": "GaS", "formula": "GaS", "structure_type": "like GaSe, with pairs of bonded cations", "edges_against_the_facing_vacuum_eV": {"r2SCAN": {"valence": -6.477, "conduction": -3.628}, "HSE06": {"valence": -6.811, "conduction": -3.51}, "HSE06_with_spin_orbit_shift": {"valence": -6.807, "conduction": -3.509}}, "edges_in_this_cell's_zone": ["0.34 Å⁻¹ from Γ", "M"], "gap_eV": 3.297, "least_direct_gap_eV": 3.82, "vacuum_rise_from_far_to_facing_side_eV": 0.0, "before_relaxing": {"symbols": ["S", "Ga", "Ga", "S"], "cell": [[3.4958, 0.0, 0.0], [-1.7479, 3.027452, 0.0], [0.0, 0.0, 18.517846]], "positions": [[0.0, 2.018301, 7.0], [0.0, 0.0, 8.038923], [0.0, 0.0, 10.478923], [0.0, 2.018301, 11.517846]]}, "relaxed": {"symbols": ["S", "Ga", "Ga", "S"], "cell": [[3.574396, 0.0, 0.0], [-1.787198, 3.095518, 0.0], [0.0, 0.0, 18.595889]], "positions": [[-0.0, 2.063679, 7.0], [-0.0, 0.0, 8.078039], [-0.0, 0.0, 10.51785], [-0.0, 2.063679, 11.595889]]}}, "second": {"name": "Mo0.75W0.25Te2", "formula": "Mo3WTe8", "structure_type": "trigonal prisms, with the metals ordered in a 2×2 cell", "edges_against_the_facing_vacuum_eV": {"r2SCAN": {"valence": -4.986, "conduction": -3.826}, "HSE06": {"valence": -5.167, "conduction": -3.675}, "HSE06_with_spin_orbit_shift": {"valence": -5.002, "conduction": -3.675}}, "edges_in_this_cell's_zone": ["K", "K"], "gap_eV": 1.328, "least_direct_gap_eV": 1.328, "vacuum_rise_from_far_to_facing_side_eV": 0.0, "before_relaxing": {"symbols": ["Te", "Mo", "Te", "Te", "Mo", "Te", "Te", "Mo", "Te", "Te", "W", "Te"], "cell": [[7.1788, 0.0, 0.0], [-3.5894, 6.217023, 0.0], [0.0, 0.0, 17.58497]], "positions": [[0.0, 2.072341, 7.0], [0.0, 0.0, 8.792485], [0.0, 2.072341, 10.58497], [-1.7947, 5.180853, 7.0], [-1.7947, 3.108512, 8.792485], [-1.7947, 5.180853, 10.58497], [3.5894, 2.072341, 7.0], [3.5894, 0.0, 8.792485], [3.5894, 2.072341, 10.58497], [1.7947, 5.180853, 7.0], [1.7947, 3.108512, 8.792485], [1.7947, 5.180853, 10.58497]]}, "relaxed": {"symbols": ["Te", "Mo", "Te", "Te", "Mo", "Te", "Te", "Mo", "Te", "Te", "W", "Te"], "cell": [[7.085791, 0.0, 0.0], [-3.542896, 6.136475, 0.0], [0.0, 0.0, 17.594649]], "positions": [[-0.000804, 2.045028, 7.001864], [-3.540286, 6.134969, 8.797324], [-0.000804, 2.045028, 10.592785], [-1.771448, 5.113729, 7.0], [-1.771448, 3.071251, 8.797324], [-1.771448, 5.113729, 10.594649], [3.543699, 2.045028, 7.001864], [-0.00261, 6.134969, 8.797324], [3.543699, 2.045028, 10.592785], [1.771448, 5.114657, 7.001864], [1.771448, 3.068238, 8.797324], [1.771448, 5.114657, 10.592785]]}}, "alignment": "type I, with both carriers lowest in Mo₀.₇₅W₀.₂₅Te₂", "barriers_from_first_into_second_eV": {"electron": -0.125, "hole": -1.845}, "stack": {"principal_strains": [[-0.0236, -0.0236], [0.0253, 0.0253]], "spacing_A": 3.726, "rigid_binding_meV_per_A2": 14.45, "rise_of_second_sheet_by_the_dipole_eV": 0.041, "before_relaxing": {"symbols": ["S", "Ga", "Ga", "S", "S", "Ga", "Ga", "S", "S", "Ga", "Ga", "S", "S", "Ga", "Ga", "S", "S", "Ga", "Ga", "S", "S", "Ga", "Ga", "S", "S", "Ga", "Ga", "S", "S", "Ga", "Ga", "S", "S", "Ga", "Ga", "S", "S", "Ga", "Ga", "S", "S", "Ga", "Ga", "S", "S", "Ga", "Ga", "S", "S", "Ga", "Ga", "S", "Te", "Mo", "Te", "Te", "Mo", "Te", "Te", "Mo", "Te", "Te", "W", "Te", "Te", "Mo", "Te", "Te", "Mo", "Te", "Te", "Mo", "Te", "Te", "W", "Te", "Te", "Mo", "Te", "Te", "Mo", "Te", "Te", "Mo", "Te", "Te", "W", "Te"], "cell": [[12.584063, 0.0, 0.0], [-6.292032, 10.898119, 0.0], [0.0, 0.0, 25.682538]], "positions": [[-1.452008, 8.662607, 7.0], [-2.904015, 10.059802, 8.078039], [-2.904015, 10.059802, 10.51785], [-1.452008, 8.662607, 11.595889], [1.936009, 7.82429, 7.0], [0.484002, 9.221485, 8.078039], [0.484002, 9.221485, 10.51785], [1.936009, 7.82429, 11.595889], [5.324027, 6.985973, 7.0], [3.872019, 8.383168, 8.078039], [3.872019, 8.383168, 10.51785], [5.324027, 6.985973, 11.595889], [8.712044, 6.147657, 7.0], [7.260036, 7.544851, 8.078039], [7.260036, 7.544851, 10.51785], [8.712044, 6.147657, 11.595889], [-0.484003, 5.30934, 7.0], [-1.93601, 6.706535, 8.078039], [-1.93601, 6.706535, 10.51785], [-0.484003, 5.30934, 11.595889], [2.904015, 4.471023, 7.0], [1.452007, 5.868218, 8.078039], [1.452007, 5.868218, 10.51785], [2.904015, 4.471023, 11.595889], [6.292032, 3.632706, 7.0], [4.840024, 5.029901, 8.078039], [4.840024, 5.029901, 10.51785], [6.292032, 3.632706, 11.595889], [9.680049, 2.794389, 7.0], [8.228041, 4.191584, 8.078039], [8.228041, 4.191584, 10.51785], [9.680049, 2.794389, 11.595889], [0.484003, 1.956072, 7.0], [-0.968005, 3.353267, 8.078039], [-0.968005, 3.353267, 10.51785], [0.484003, 1.956072, 11.595889], [3.87202, 1.117756, 7.0], [2.420012, 2.51495, 8.078039], [2.420012, 2.51495, 10.51785], [3.87202, 1.117756, 11.595889], [7.260037, 0.279439, 7.0], [5.808029, 1.676634, 8.078039], [5.808029, 1.676634, 10.51785], [7.260037, 0.279439, 11.595889], [4.356021, 10.339241, 7.0], [9.196046, 0.838317, 8.078039], [9.196046, 0.838317, 10.51785], [4.356021, 10.339241, 11.595889], [-4.840025, 9.500924, 7.0], [0.0, 0.0, 8.078039], [0.0, 0.0, 10.51785], [-4.840025, 9.500924, 11.595889], [5.554311, 1.986353, 18.680674], [0.308454, 7.438088, 16.885214], [5.554311, 1.986353, 15.089753], [-0.738673, 9.251766, 18.682538], [0.308454, 11.065443, 16.885214], [-0.738673, 9.251766, 15.087889], [2.406868, 3.80353, 18.680674], [-2.832927, 9.251765, 16.885214], [2.406868, 3.80353, 15.089753], [-3.885165, 11.067295, 18.680674], [3.456015, 1.986353, 16.885214], [-3.885165, 11.067295, 15.089753], [-0.737721, 5.619059, 18.680674], [0.308454, 0.172675, 16.885214], [-0.737721, 5.619059, 15.089753], [-0.738672, 1.986353, 18.682538], [0.308455, 3.80003, 16.885214], [-0.738672, 1.986353, 15.087889], [-3.885164, 7.436236, 18.680674], [9.751137, 1.986353, 16.885214], [-3.885164, 7.436236, 15.089753], [8.698899, 3.801883, 18.680674], [-2.836017, 5.619059, 16.885214], [8.698899, 3.801883, 15.089753], [5.554311, 9.251765, 18.680674], [6.600486, 3.805382, 16.885214], [5.554311, 9.251765, 15.089753], [5.553359, 5.61906, 18.682538], [6.600486, 7.432737, 16.885214], [5.553359, 5.61906, 15.087889], [8.6989, 0.170824, 18.680674], [3.459105, 5.619059, 16.885214], [8.6989, 0.170824, 15.089753], [2.406867, 7.434589, 18.680674], [3.456015, 9.251765, 16.885214], [2.406867, 7.434589, 15.089753]]}, "relaxed": {"symbols": ["S", "Ga", "Ga", "S", "S", "Ga", "Ga", "S", "S", "Ga", "Ga", "S", "S", "Ga", "Ga", "S", "S", "Ga", "Ga", "S", "S", "Ga", "Ga", "S", "S", "Ga", "Ga", "S", "S", "Ga", "Ga", "S", "S", "Ga", "Ga", "S", "S", "Ga", "Ga", "S", "S", "Ga", "Ga", "S", "S", "Ga", "Ga", "S", "S", "Ga", "Ga", "S", "Te", "Mo", "Te", "Te", "Mo", "Te", "Te", "Mo", "Te", "Te", "W", "Te", "Te", "Mo", "Te", "Te", "Mo", "Te", "Te", "Mo", "Te", "Te", "W", "Te", "Te", "Mo", "Te", "Te", "Mo", "Te", "Te", "Mo", "Te", "Te", "W", "Te"], "cell": [[12.584063, 0.0, 0.0], [-6.292032, 10.898119, 0.0], [0.0, 0.0, 25.926977]], "positions": [[-1.455849, 8.662881, 7.000276], [-2.905692, 10.06282, 8.118346], [-2.908696, 10.064499, 10.553737], [-1.459834, 8.656945, 11.661668], [1.937492, 7.827998, 7.000119], [0.479909, 9.22321, 8.114053], [0.474739, 9.227107, 10.546269], [1.930687, 7.830226, 11.655128], [5.326771, 6.985685, 7.00144], [3.874731, 8.384006, 8.117278], [3.876521, 8.386525, 10.551014], [5.324228, 6.989327, 11.673941], [8.71125, 6.143687, 7.000787], [7.262752, 7.541859, 8.119284], [7.262464, 7.541738, 10.554565], [8.713555, 6.139451, 11.670432], [-0.483195, 5.306005, 7.0], [-1.936095, 6.703133, 8.113529], [-1.938764, 6.699702, 10.545152], [-0.478125, 5.304141, 11.651477], [2.9082, 4.473098, 7.000207], [1.454532, 5.870505, 8.11173], [1.458293, 5.872153, 10.540588], [2.91008, 4.478863, 11.660596], [6.292367, 3.632535, 7.004268], [4.843216, 5.031246, 8.119216], [4.847702, 5.033886, 10.550683], [6.294108, 3.634472, 11.6756], [9.677733, 2.792247, 7.000804], [8.228195, 4.188675, 8.120029], [8.229017, 4.185387, 10.552664], [9.681911, 2.789202, 11.675002], [0.486445, 1.956151, 7.001389], [-0.969475, 3.349582, 8.116498], [-0.969221, 3.344171, 10.548323], [0.491597, 1.957484, 11.668742], [3.872635, 1.120056, 7.000703], [2.422546, 2.518928, 8.117993], [2.425295, 2.518408, 10.550756], [3.872684, 1.120424, 11.677349], [7.256635, 0.281621, 7.000491], [5.806287, 1.678098, 8.12036], [5.804519, 1.679622, 10.55396], [7.252569, 0.279892, 11.673465], [4.354798, 10.341, 7.001454], [9.191539, 0.837673, 8.119091], [9.190249, 0.837465, 10.553761], [4.352825, 10.341781, 11.674082], [-4.840327, 9.499334, 7.001914], [-1.3e-05, -0.000127, 8.118837], [0.000249, -0.001248, 10.5542], [-4.840441, 9.498285, 11.676048], [5.55236, 1.986137, 18.923287], [0.309751, 7.441335, 17.163803], [5.554445, 1.98511, 15.391036], [-0.738377, 9.253748, 18.926977], [6.60321, 0.168687, 17.160421], [-0.730794, 9.256895, 15.395414], [2.40746, 3.799276, 18.923886], [-2.830749, 9.254378, 17.15824], [2.403249, 3.79569, 15.3996], [2.406438, 0.170243, 18.922001], [3.456592, 1.98239, 17.15885], [2.407406, 0.171618, 15.38974], [-0.741137, 5.61977, 18.925054], [0.307124, 0.173573, 17.155986], [-0.743033, 5.623702, 15.40467], [-0.739618, 1.984676, 18.925969], [0.304526, 3.797337, 17.162203], [-0.745941, 1.987891, 15.391119], [-3.885614, 7.43699, 18.922595], [9.750517, 1.987943, 17.159253], [-3.883419, 7.439746, 15.39348], [8.698595, 3.803615, 18.923434], [-2.840305, 5.622093, 17.160873], [8.69503, 3.807235, 15.393233], [5.553538, 9.251599, 18.921018], [6.598467, 3.805662, 17.159852], [5.553982, 9.248737, 15.390833], [5.554222, 5.619041, 18.926519], [6.599301, 7.430043, 17.156997], [5.55309, 5.612379, 15.389403], [8.701224, 0.169577, 18.923218], [3.462356, 5.614388, 17.162017], [8.702949, 0.170556, 15.391948], [2.409961, 7.435803, 18.92466], [3.457941, 9.252196, 17.158364], [2.412923, 7.430164, 15.402046]]}}, "notes_on_the_results": {"warnings": ["One barrier is too near zero for this method to settle the type of alignment."]}, "run_times": ["r²SCAN+rVV10 relaxation of a free sheet in VASP, on 9×9 k-points (4 atoms): 364 s on 16 vCPUs (AMD EPYC).", "r²SCAN and HSE06 bands of a free sheet in VASP, on 18×18 k-points (4 atoms): 616 s on 16 vCPUs (AMD EPYC).", "r²SCAN bands of a free sheet with spin–orbit coupling in VASP, on 36×36 k-points (4 atoms): 1,015 s on 16 vCPUs (AMD EPYC).", "r²SCAN+rVV10 relaxation of a free sheet in VASP, on 5×5 k-points (12 atoms): 1,678 s on 16 vCPUs (AMD EPYC).", "r²SCAN and HSE06 bands of a free sheet in VASP, on 6×6 k-points (12 atoms): 240 s on 60 vCPUs (AMD EPYC).", "r²SCAN bands of a free sheet with spin–orbit coupling in VASP, on 6×6 k-points (12 atoms): 184 s on 60 vCPUs (Intel Xeon).", "r²SCAN+rVV10 search for the stack's spacing in VASP, on 2×2 k-points (88 atoms): 4,137 s on 60 vCPUs (AMD EPYC).", "r²SCAN+rVV10 relaxation of the stack in VASP, on 2×2 k-points (88 atoms): 3,077 s on 60 vCPUs (Intel Xeon).", "r²SCAN+rVV10 energy and dipole of the stack in VASP, on 2×2 k-points (88 atoms): 1,282 s on 60 vCPUs (AMD EPYC).", "r²SCAN+rVV10 energy and dipole of the stack's lower sheet in VASP, on 2×2 k-points (52 atoms): 593 s on 60 vCPUs (Intel Xeon).", "r²SCAN+rVV10 energy and dipole of the stack's upper sheet in VASP, on 2×2 k-points (36 atoms): 817 s on 60 vCPUs (AMD EPYC)."]}